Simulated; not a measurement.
{"material": "amorphous Tm₀.₉Ga₀.₁O₁.₅ on GaN", "family": "amorphous insulators on GaN and silicon carbide", "design": {"channel": "GaN", "host": "Tm", "guest": "Ga", "share": 0.1, "nitrogen": 0}, "what": "one cell of amorphous Tm₀.₉Ga₀.₁O₁.₅", "formula": "Ga4Tm36O60", "method": "Quenched from the melt with the learned potential PET-MAD, which also gave the vibrations, and relaxed with its cell in r²SCAN (our DFT code). The gap with vibrations is from one snapshot, so its difference from the gap at rest is noisy. A gap is at Γ. It passes over one filled level for every 20 anions, and up to as many empty ones that are spread over fewer than ten atoms. The optical permittivity is from r²SCAN in VASP.", "check_against_measurements": {"summary": "Barriers for holes were compared with 18 photoemission values from three groups, mostly of simple oxides on GaN. A change of insulator within one group's values was 0.63 eV off, against 1.03 eV for predicting no change, but among the metal oxides alone it was hardly better than predicting no change. Barriers for electrons failed the same check (1.6 eV off, no better than no change), and oxynitrides, the interface's own dipole and the other properties are unchecked.", "properties": {"barrier for holes": {"bar": "missed, with an error in a change of 0.63 eV, where 0.5 was allowed and predicting no change gives 1.03", "least_change_taken_as_resolved": "0.65 eV"}}, "failed": {"barrier for electrons": "an error in a change of 1.63 eV, against a bar of 0.50 and 1.60 for predicting no change"}}, "known_limit": "Against 12 measured cases on GaN and SiC, ten of this method's conduction edges were within about 0.8 eV, as often high as low. MgO's was about 3 eV too low, and that of an oxide of Al and Ti 1.5 eV too high. So a change in the barrier for electrons between insulators was no better than predicting none. Where our DFT code holds a lanthanide's 4f shell in the core, it uses pslibrary's PAW files with an added f projector. That projector was set by agreement with VASP, so a repeat in VASP isn't wholly independent.", "caveats": ["The learned potential treated Tm as Lu. DFT has Tm with its 4f shell in the core, so the edges leave out any 4f levels.", "By our own rule, a cell is partly crystallised if its cations' strongest Bragg peak is over half a perfect crystal's. Glassy ones have 0.15 to 0.4 of it, and some lie between.", "The hybrid's gaps of these glasses can miss those of real films by about 2 eV either way. Silica's is 9.9 eV against a measured 8.9 (Afanas'ev and Stesmans, 2000), and MgO's barriers on GaN are 2.3 eV for holes and 0.1 for electrons, against a measured 1.2 and 2.8 (Supardan and colleagues, 2019)."], "quench_ps": 13.8, "partly_crystallised": false, "density_g_cm3": 8.367, "optical_permittivity_zz": 3.644, "gap_ev": {"r2scan": 3.872, "hse06": 4.89, "dielectric_dependent_pbe0": 5.848, "dielectric_dependent_pbe0_with_vibrations": 5.657}, "cations": {"Ga": {"anions_around": 4.0, "median_bond_angstrom": 1.854}, "Tm": {"anions_around": 6.306, "median_bond_angstrom": 2.235}}, "largest_force_left_ev_angstrom": 0.032, "structure_from_learned_potential": {"lattice_angstrom": [[11.337, 0.0, 0.0], [0.0, 11.337, 0.0], [0.0, 0.0, 11.337]], "sites_fractional": [["O", 0.7731, 0.6839, 0.6526], ["Tm", 0.1527, 0.0114, 0.9795], ["O", 0.3892, 0.3273, 0.2177], ["O", 0.0682, 0.8923, 0.5301], ["Tm", 0.3617, 0.9814, 0.1863], ["Tm", 0.8745, 0.1206, 0.0193], ["O", 0.7308, 0.9267, 0.8396], ["Tm", 0.3628, 0.7689, 0.696], ["O", 0.7472, 0.9931, 0.0739], ["O", 0.0723, 0.68, 0.2778], ["Tm", 0.9907, 0.3805, 0.1232], ["O", 0.8693, 0.4093, 0.4806], ["Tm", 0.0928, 0.2309, 0.7797], ["O", 0.2438, 0.8854, 0.8419], ["O", 0.1578, 0.1763, 0.4201], ["Tm", 0.3541, 0.0441, 0.7855], ["Tm", 0.436, 0.7139, 0.2447], ["Tm", 0.6682, 0.6787, 0.4891], ["O", 0.2299, 0.1578, 0.891], ["Tm", 0.1521, 0.5383, 0.6404], ["O", 0.1735, 0.7317, 0.6576], ["O", 0.851, 0.8991, 0.3342], ["Tm", 0.8475, 0.8299, 0.9577], ["Ga", 0.248, 0.2501, 0.5404], ["O", 0.6101, 0.0173, 0.3718], ["O", 0.4773, 0.6808, 0.8415], ["O", 0.9324, 0.2154, 0.1621], ["O", 0.5809, 0.7765, 0.3505], ["O", 0.0993, 0.9475, 0.3236], ["Tm", 0.9362, 0.7872, 0.6182], ["Tm", 0.9944, 0.2736, 0.4889], ["O", 0.4312, 0.3944, 0.9896], ["Tm", 0.6307, 0.7767, 0.7758], ["O", 0.7498, 0.6772, 0.9059], ["O", 0.0239, 0.5685, 0.8009], ["O", 0.485, 0.1604, 0.8722], ["O", 0.2229, 0.1153, 0.1394], ["O", 0.3592, 0.9406, 0.6089], ["O", 0.261, 0.6519, 0.933], ["Tm", 0.391, 0.8083, 0.9658], ["Tm", 0.9429, 0.5405, 0.363], ["Tm", 0.8307, 0.563, 0.786], ["Ga", 0.0983, 0.4597, 0.9039], ["O", 0.3172, 0.5588, 0.2103], ["O", 0.519, 0.8514, 0.124], ["O", 0.0667, 0.3876, 0.3055], ["Tm", 0.5981, 0.0261, 0.956], ["O", 0.8716, 0.5001, 0.1769], ["Tm", 0.6859, 0.9026, 0.2304], ["Tm", 0.3835, 0.5058, 0.8414], ["O", 0.0414, 0.7697, 0.0241], ["O", 0.7345, 0.1624, 0.8936], ["O", 0.366, 0.3192, 0.4566], ["O", 0.339, 0.5811, 0.6726], ["O", 0.9916, 0.0774, 0.8715], ["O", 0.2497, 0.549, 0.46], ["O", 0.5395, 0.7763, 0.6019], ["Tm", 0.3685, 0.2086, 0.0277], ["Tm", 0.4261, 0.4703, 0.5576], ["O", 0.4941, 0.9085, 0.8299], ["O", 0.9954, 0.3335, 0.9236], ["O", 0.1345, 0.3555, 0.5887], ["Ga", 0.4356, 0.461, 0.1353], ["O", 0.4797, 0.3862, 0.7127], ["O", 0.6951, 0.1805, 0.6421], ["Tm", 0.7056, 0.3738, 0.5503], ["O", 0.9564, 0.1911, 0.6516], ["Tm", 0.2496, 0.4195, 0.3231], ["Tm", 0.7374, 0.1042, 0.4691], ["O", 0.0041, 0.9963, 0.1028], ["Tm", 0.8367, 0.0715, 0.7403], ["O", 0.1369, 0.478, 0.0589], ["O", 0.95, 0.8173, 0.7951], ["O", 0.7841, 0.6335, 0.3525], ["Tm", 0.1148, 0.7461, 0.8428], ["O", 0.7346, 0.417, 0.7381], ["O", 0.5489, 0.5701, 0.1673], ["Tm", 0.4904, 0.1961, 0.3233], ["O", 0.3567, 0.9979, 0.9978], ["Tm", 0.1767, 0.654, 0.1093], ["O", 0.8068, 0.7744, 0.1376], ["O", 0.2124, 0.4141, 0.8018], ["O", 0.2383, 0.1345, 0.649], ["O", 0.6436, 0.2572, 0.4134], ["O", 0.0126, 0.6312, 0.5214], ["Tm", 0.4822, 0.904, 0.4642], ["Tm", 0.0684, 0.118, 0.2485], ["Tm", 0.9804, 0.8371, 0.2067], ["Tm", 0.7322, 0.6121, 0.176], ["O", 0.4961, 0.118, 0.1453], ["Ga", 0.9524, 0.9687, 0.4398], ["O", 0.9174, 0.1243, 0.3996], ["O", 0.8386, 0.9575, 0.576], ["O", 0.3739, 0.0483, 0.3723], ["O", 0.3346, 0.8056, 0.3922], ["Tm", 0.6175, 0.2754, 0.7916], ["Tm", 0.2225, 0.0038, 0.4874], ["O", 0.5915, 0.5147, 0.4984], ["Tm", 0.1651, 0.7262, 0.439], ["O", 0.2943, 0.802, 0.1389]]}, "structure_after_r2scan": {"lattice_angstrom": [[11.274, 0.065, 0.26], [0.065, 11.562, -0.035], [0.26, -0.035, 11.153]], "sites_fractional": [["O", 0.7719, 0.683, 0.6523], ["Tm", 0.1415, 0.0056, 0.9777], ["O", 0.3973, 0.3265, 0.1978], ["O", 0.0538, 0.8946, 0.5125], ["Tm", 0.3215, 0.9739, 0.2009], ["Tm", 0.8648, 0.1244, 0.0299], ["O", 0.7314, 0.9308, 0.8479], ["Tm", 0.3669, 0.7667, 0.6879], ["O", 0.7411, 0.9976, 0.08], ["O", 0.0784, 0.6742, 0.2777], ["Tm", 0.9996, 0.3726, 0.1243], ["O", 0.8556, 0.4137, 0.4888], ["Tm", 0.0907, 0.2228, 0.7782], ["O", 0.2451, 0.8807, 0.8357], ["O", 0.1397, 0.1659, 0.4263], ["Tm", 0.3545, 0.041, 0.782], ["Tm", 0.4514, 0.7135, 0.2326], ["Tm", 0.6706, 0.6792, 0.4833], ["O", 0.2229, 0.1486, 0.8891], ["Tm", 0.1571, 0.5327, 0.6384], ["O", 0.1742, 0.7298, 0.6441], ["O", 0.8576, 0.9015, 0.3405], ["Tm", 0.8513, 0.842, 0.9616], ["Ga", 0.2359, 0.2457, 0.5308], ["O", 0.6084, 0.0269, 0.3735], ["O", 0.483, 0.6853, 0.8308], ["O", 0.9219, 0.2189, 0.1729], ["O", 0.5863, 0.7807, 0.3452], ["O", 0.1418, 0.946, 0.2962], ["Tm", 0.9384, 0.7786, 0.6154], ["Tm", 0.9819, 0.2784, 0.4948], ["O", 0.4703, 0.394, 0.9677], ["Tm", 0.6358, 0.787, 0.7736], ["O", 0.7551, 0.6814, 0.927], ["O", 0.0348, 0.5617, 0.8092], ["O", 0.4772, 0.1547, 0.8765], ["O", 0.2082, 0.1301, 0.1411], ["O", 0.3539, 0.9376, 0.6071], ["O", 0.2663, 0.6476, 0.9234], ["Tm", 0.391, 0.8101, 0.9635], ["Tm", 0.941, 0.5392, 0.3641], ["Tm", 0.8359, 0.5719, 0.7953], ["Ga", 0.1145, 0.4528, 0.9041], ["O", 0.3347, 0.5566, 0.1958], ["O", 0.5304, 0.8463, 0.1091], ["O", 0.0645, 0.384, 0.3105], ["Tm", 0.5846, 0.0223, 0.9733], ["O", 0.8905, 0.5081, 0.1621], ["Tm", 0.6938, 0.904, 0.236], ["Tm", 0.3966, 0.5123, 0.8306], ["O", 0.0601, 0.7839, 0.0253], ["O", 0.7236, 0.1689, 0.9099], ["O", 0.3513, 0.3124, 0.4368], ["O", 0.3466, 0.5798, 0.66], ["O", 0.9814, 0.0725, 0.8745], ["O", 0.2526, 0.5412, 0.4496], ["O", 0.5471, 0.789, 0.599], ["Tm", 0.3583, 0.2021, 0.0312], ["Tm", 0.4246, 0.4594, 0.5389], ["O", 0.4946, 0.9131, 0.8296], ["O", 0.0088, 0.3309, 0.9254], ["O", 0.1256, 0.3519, 0.5936], ["Ga", 0.4583, 0.4577, 0.121], ["O", 0.4983, 0.3895, 0.6949], ["O", 0.6899, 0.1981, 0.6598], ["Tm", 0.6876, 0.3844, 0.5776], ["O", 0.9526, 0.1873, 0.6571], ["Tm", 0.2502, 0.4193, 0.3038], ["Tm", 0.7155, 0.1246, 0.4818], ["O", 0.9921, 0.9986, 0.1101], ["Tm", 0.8208, 0.083, 0.7509], ["O", 0.1575, 0.4647, 0.0622], ["O", 0.9467, 0.7903, 0.7965], ["O", 0.7899, 0.6382, 0.3394], ["Tm", 0.1197, 0.7407, 0.8411], ["O", 0.7324, 0.4288, 0.7642], ["O", 0.5676, 0.5648, 0.1601], ["Tm", 0.4826, 0.1903, 0.3191], ["O", 0.3398, 0.9906, 0.007], ["Tm", 0.186, 0.646, 0.1065], ["O", 0.8225, 0.7855, 0.1422], ["O", 0.2321, 0.4156, 0.7951], ["O", 0.2389, 0.1351, 0.6449], ["O", 0.6157, 0.267, 0.4321], ["O", 0.0136, 0.6243, 0.5235], ["Tm", 0.4822, 0.9058, 0.4596], ["Tm", 0.0548, 0.1137, 0.2553], ["Tm", 0.9944, 0.837, 0.2134], ["Tm", 0.7495, 0.6194, 0.1506], ["O", 0.4824, 0.1086, 0.1419], ["Ga", 0.923, 0.9777, 0.4632], ["O", 0.9007, 0.1278, 0.4111], ["O", 0.8181, 0.9593, 0.5939], ["O", 0.3685, 0.0483, 0.3762], ["O", 0.3424, 0.8019, 0.3883], ["Tm", 0.6043, 0.291, 0.8279], ["Tm", 0.2148, 0.0006, 0.4906], ["O", 0.5886, 0.5226, 0.4933], ["Tm", 0.176, 0.7169, 0.4346], ["O", 0.3014, 0.7881, 0.1403]]}, "run_times": ["r²SCAN and HSE06 on the channel's crystal in our DFT code (4 atoms): 11 s on 16 vCPUs (Intel Xeon).", "melt, quench and vibrations of the glass with PET-MAD, 6 runs (100 atoms): 1,895 to 3,968 s each on 4 vCPUs (AMD EPYC).", "r²SCAN relaxation of the glass in our DFT code, 6 runs (100 atoms): 242 to 997 s each on 16 vCPUs (AMD EPYC, Intel Xeon).", "levels of the glass in our DFT code, once with HSE06 and twice with dielectric-dependent PBE0, 6 runs (100 atoms): 244 to 625 s each on 16 vCPUs (AMD EPYC, Intel Xeon).", "melt and quench of the insulator on the channel with PET-MAD, 10 runs (282 atoms): 1,004 to 2,566 s each on 16 vCPUs (AMD EPYC, Intel Xeon).", "r²SCAN relaxation of the stack in our DFT code, 10 runs (372 atoms): 448 to 1,087 s each on 16 vCPUs (AMD EPYC, Intel Xeon)."]}